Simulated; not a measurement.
{"formula": "BaBi2", "space_group": "P2_1/m", "property": "electric field gradients and quadrupole couplings", "method": {"name": "r²SCAN+rVV10", "program": "dft", "known_error": "In our tests on 74 crystals, 83 quadrupole couplings of various elements lay typically 10% from the measured ones, and within 25% four times in five, though small ones can be far off."}, "notes": ["The gradients are for atoms at rest. Vzz is the tensor's principal value of largest size. A coupling is the size of eQVzz/h, for the isotope's tabulated quadrupole moment Q (Stone, IAEA, INDC(NDS)-0833, 2021, and for Bi arXiv:2503.19488). A site's number counts its element's sites in the structure's order. The gradients are calculated with harder PAW data than usual, which can change the gradients at elements other than Bi by about a tenth.", "Spin–orbit coupling is left out, which can move the gradients at and beside Bi. In our tests it moved some heavy elements' by next to nothing, and Bi's in Bi₂Se₃ by over half."], "caution": "Some of these results are doubtful; see the notes after them.", "values": {"sites": {"Ba": {"Vzz_1e21_V_per_m2": 3.61, "asymmetry": 0.27, "isotope": "137Ba", "quadrupole_coupling_size_MHz": 20.6, "highest_NQR_line_MHz": 10.4}, "Bi1": {"Vzz_1e21_V_per_m2": -100, "asymmetry": 0.09, "Vzz_axis": "along a", "isotope": "209Bi", "quadrupole_coupling_size_MHz": 1023, "highest_NQR_line_MHz": 170}, "Bi2": {"Vzz_1e21_V_per_m2": -89.1, "asymmetry": 0.32, "Vzz_axis": "at 89° to its shortest bond (to Bi)", "isotope": "209Bi", "quadrupole_coupling_size_MHz": 909, "highest_NQR_line_MHz": 150}}}, "structure": {"cell": {"a": 5.268, "b": 4.604, "c": 9.479, "beta": 102.7}, "sites": [["Ba", "2e", 0.0828, 0.25, 0.207], ["Bi", "2e", 0.4546, 0.25, 0.8871], ["Bi", "2e", 0.6814, 0.25, 0.4776]], "relaxed_in": "r²SCAN+rVV10", "starting_structure": "a calculated one, made by putting other elements into a structure from the Materials Project or the Crystallography Open Database and relaxing it with the learned potential PET-OMat"}, "ground_state": {"method": "r²SCAN+rVV10", "program": "dft", "energy_above_hull_meV_per_atom": 0, "magnetic_order": "none"}, "notes_on_the_results": {"notes": ["By Löwdin's projections, Bi1's p orbital along the axis of Vzz holds 1.42 electrons, and the two across it 0.97 each on average; Bi2's p orbital along the axis of Vzz holds 1.38 electrons, and the two across it 0.97 each on average. These counts move charge from anions to cations, so they compare only between sites with like neighbours, and to about 0.03 electron. In our tests such counts followed large changes of a gradient, but not always those of about 10%.", "At Ba, a coarser mesh of k-points may change the gradient by up to a quarter, or by 0.04 × 10²¹ V/m² where it is small.", "The remaining notes are on the crystal's structure and ground state.", "Learned potentials relaxed some other structures of this formula and put them higher, and DFT didn't calculate them, so one may still be lower.", "Spin–orbit coupling takes the ground state's density of states at the Fermi level from 0.12 to 0.20 per eV per atom."]}, "run_times": {"this_property": ["r²SCAN+rVV10 single point with electric field gradients, 2 runs (6 atoms, 800 eV cutoff): 38 s (840 k-points) and 95 s (1,728 k-points) on 16 vCPUs (AMD EPYC).", "r²SCAN+rVV10 single point (6 atoms, 450 k-points): 12 s on 16 vCPUs (AMD EPYC).", "Together these used 39 vCPU-minutes."]}}